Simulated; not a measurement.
{"formula": "Cs2OsCl5F", "space_group": "I4mm", "property": "effective masses", "method": {"name": "r²SCAN+rVV10 without spin–orbit coupling or phonons, as the bare bands' conductivity masses, averaged over each edge's carriers at 300 K", "program": "The DFT code and BoltzTraP2 26.3.1"}, "notes": ["A carrier's mass is the harmonic mean over directions.", "The distance to the next band is the least at one k-point, among the states within 0.1 eV of the edge.", "The moments are held in their order, which a real crystal may have lost at 300 K. Another order, even of nearly the same energy, can halve or double a heavy mass.", "Values are capped at 50 mₑ. A heavier mass is only rough, and the interpolation's noise can make it far too light.", "The remaining notes are on the crystal's structure and ground state.", "Without a U, the gap in r²SCAN+rVV10 of a compound with moments on an open d shell can be several times too narrow.", "With spin–orbit coupling a gap in r²SCAN+rVV10 is usually too narrow, so it needn't be nearer the real one than the gap without.", "The magnetic orders were compared without spin–orbit coupling, which is strong on Os, and can change which is lowest.", "r²SCAN+rVV10 can choose the wrong magnetic order, or give one to a crystal that really has none."], "caution": "Some of these results are doubtful; see the notes after them.", "structure": {"cell": {"a": 7.171, "c": 9.9}, "sites": [["Cs", "4b", 0, 0.5, 0], ["Os", "2a", 0, 0, 0.2459], ["Cl", "2a", 0, 0, 0.0132], ["Cl", "8c", 0.2325, 0.2325, 0.2509], ["F", "2a", 0, 0, 0.4396]], "relaxed_in": "r²SCAN+rVV10", "starting_structure": "a calculated one from the Alexandria database"}, "values": {"electron_mass_mₑ": 36, "electron_masses_by_direction_mₑ": {"in the ab plane": 26, "along c": "over 50"}, "electron_density_of_states_mass_mₑ": 21, "effective_density_of_conduction_states_at_300_K_per_cm3": 2.5e+21, "distance_to_the_next_conduction_band_of_its_spin_eV": 0.0, "hole_mass_mₑ": 3.1, "hole_masses_by_direction_mₑ": {"in the ab plane": 2.1, "along c": "over 50"}, "hole_density_of_states_mass_mₑ": 4.0, "effective_density_of_valence_states_at_300_K_per_cm3": 2e+20, "distance_to_the_next_valence_band_of_its_spin_eV": 0.48}, "ground_state": {"method": "r²SCAN+rVV10", "program": "dft", "energy_above_hull_meV_per_atom": 5, "magnetic_order": "antiferromagnetic"}, "notes_on_the_results": {"notes": ["Spin–orbit coupling, which is left out, takes much of r²SCAN+rVV10's gap, so the real masses may be far from these, and even several times lighter.", "Electrons: 25.7 mₑ in the ab plane and 180 along c, with a harmonic mean of 36.0. Their density-of-states mass, with all bands and valleys, is 21.3 mₑ. At the edge's own wavevector, the next band of its spin lies 0.06 eV higher. Among the states within 0.1 eV of the edge, that vertical distance falls to zero.", "Holes: 2.10 mₑ in the ab plane and 4200 along c, with a harmonic mean of 3.14. Their density-of-states mass, with all bands and valleys, is 4.02 mₑ. At the edge's own wavevector, the next band of its spin lies 0.48 eV lower. Among the states within 0.1 eV of the edge, that vertical distance is no smaller.", "The gap of these bands, 0.62 eV, is well under HSE06's, 1.85, so their edges may be other states than the real ones, or have other shapes.", "The magnetic cell is twice as large as the crystal's primitive cell. That folds the bands, so the next band can be the same one, brought from another wavevector.", "The remaining notes are on the crystal's structure and ground state.", "By the formula's charges, its Os has four 5d electrons, and in an octahedron spin–orbit coupling usually leaves such an ion with no moment (J = 0). So the real crystal may well have no moments on Os, and no order of them. In our tests K₂OsBr₆ and Ba₂YIrO₆ kept their moments even with the coupling, though both are really non-magnetic (Warzanowski et al., doi:10.1103/PhysRevB.108.125120, 2023; and Hammerath et al., arXiv:1707.06027, 2017)."], "on_the_method": {"known_error": "We have no test on magnets or on bands as narrow as its electrons' and holes', whose masses depend strongly on the functional, and whose real carriers often hop as small polarons."}}, "run_times": {"this_property": ["r²SCAN+rVV10 single point with band energies, 5 runs (18 atoms, 72 k-points, spin-polarised): from 13 s (bands at 18 k-points) to 5.2 min (bands at 320 k-points) on 16 vCPUs, summing to 10 min.", "BoltzTraP2, band interpolation and Boltzmann transport (18 atoms, 8 bands, 96 irreducible k-points): 3 s on 4 vCPUs (AMD EPYC).", "Together these used 2.7 vCPU-hours."]}}